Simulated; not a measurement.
{"formula": "C12H25NO5", "space_group": "P1", "property": "relaxed structure and formation energy", "method": {"name": "r²SCAN+rVV10", "program": "dft", "known_error": "On molecular and organic crystals with hydrogen in our tests, none with a Hubbard U, it put 14 formation energies 0.1 eV per atom below their measured enthalpies, and made volumes 5% too small, on average. Its competing phases and elements may have used any of our builds. Put on one zero, their energies agreed within 0.13 meV per atom in nine of ten, but about one magnetic run in fifty ended in another state."}, "notes": ["The hull is built from a list of measured and predicted phases of these elements, in the same method. Most of those were relaxed by a learned potential and then loosely by DFT, which in a few left the potential's cell as it was.", "The formation energy leaves out zero-point energy, which matters with so much hydrogen, and in our tests those of compounds rich in N–H bonds lay 0.06 to 0.19 eV per atom below their measured enthalpies.", "The cohesive energy is relative to free atoms, and not to free molecules.", "An organic compound can lie far above the hull and still keep, since its bonds change only over high barriers.", "The groups are judged by their atoms' distances, and leave out bonds to metals.", "A label such as C1 counts that element's sites, in the structure's order.", "The formation energy is relative to graphite, H₂ molecules, O₂ molecules and N₂ molecules.", "Our list of phases has no other structure of this formula, so none was compared.", "In a crystal of molecules, the gap in r²SCAN+rVV10 was typically 35 to 45% narrower than by G₀W₀ in our tests."], "values": {"formation_energy_eV_per_atom": -0.417, "energy_above_hull_meV_per_atom": 81, "cohesive_energy_eV_per_atom": 4.37, "band_gap_eV": 5.22, "gap_is_direct": false, "least_direct_gap_eV": 5.38, "density_g_per_cm3": 1.29, "volume_Å3_per_atom": 7.86, "magnetic_order": "none", "covalent_groups_of_non_metals_per_formula_unit": {"C8H20N": 1, "C4H5O5": 1}, "dimensions_of_bonding": 0, "is_polar": true, "nearest_neighbours_Å": {"H–O": 0.98, "H–N": 1.03, "C–H": 1.09, "C–O": 1.22, "C–C": 1.51, "C–N": 1.52}, "neighbours": {"C1, C4, C6, C7 and C12": "3 H at 1.09 Å and 1 C at 1.52 to 1.54 Å", "C2 and C10": "2 H at 1.09 to 1.10 Å (106 to 110° apart) and 2 C at 1.51 to 1.54 Å (C–C–C 109 to 123°)", "C3": "4 C (1 at 1.53 and 3 at 1.54 Å)", "C5": "1 N at 1.52 Å and 3 C (2 at 1.52 and 1 at 1.54 Å)", "C8 and C11": "2 O at 1.22 to 1.32 Å (124 to 126° apart) and 1 C at 1.51 to 1.53 Å", "C9": "1 H at 1.09 Å, 1 O at 1.41 Å and 2 C at 1.53 Å", "H1, H2, H3, H4, H8, H9, H10, H11, H12, H13, H14, H16, H17, H18, H19, H20, H21, H22, H23 and H25": "1 C at 1.09 to 1.10 Å", "H5, H6 and H24": "1 N at 1.03 to 1.04 Å, facing 1 O at 1.82 to 1.89 Å (N–H···O 162 to 168°)", "H7": "1 O at 0.98 Å, facing 1 O at 2.04 Å (O–H···O 124°)", "H15": "1 O at 1.03 Å, facing 1 O at 1.52 Å (O–H···O 179°)", "O1, O4 and O5": "1 C at 1.22 to 1.27 Å", "O2 and O3": "1 H at 0.98 to 1.03 Å and 1 C at 1.32 to 1.41 Å", "N": "3 H (2 at 1.03 and 1 at 1.04 Å) and 1 C at 1.52 Å"}, "lowest_mixture_of_other_formulas": [{"formula": "CH4", "space_group": "I-43m", "share_of_atoms": 0.349, "formation_energy_eV_per_atom": -0.258, "structure_is_from": "the Materials Project"}, {"formula": "H2O", "space_group": "R-3", "share_of_atoms": 0.279, "formation_energy_eV_per_atom": -1.067, "structure_is_from": "the Materials Project"}, {"formula": "C", "share_of_atoms": 0.209}, {"formula": "NH3·H2O", "space_group": "Pbca", "share_of_atoms": 0.163, "formation_energy_eV_per_atom": -0.675}], "energy_above_that_mixture_meV_per_atom": 81}, "measured": ["Measured at 120 K: a = 6.178 Å, b = 7.579 Å, c = 8.097 Å, α = 100.53°, β = 91.58° and γ = 107.06° (Crystal Structure Report Archive 560, 2008; COD 1519904). The relaxed volume is 4.8% smaller. In the measured cell, the relaxed fractional coordinates put every atom but H within 0.11 Å of its measured place, and every H within 0.25 Å. A measured place of H is often rough, above all where it was found with X-rays, which hardly see H and put it too near the atom that it is bonded to.", "Measured: volume 8.26 Å³/atom (120 K, diffraction)."], "structure": {"cell": {"a": 6.086, "b": 7.546, "c": 7.886, "alpha": 102.24, "beta": 90.25, "gamma": 106.8}, "sites": [["C", "1a", 0, 0, 0], ["C", "1a", -0.0004, 0.9337, 0.6673], ["C", "1a", 0.03, 0.8647, 0.8338], ["C", "1a", 0.0477, 0.2894, 0.7311], ["C", "1a", 0.1394, 0.1294, 0.6395], ["C", "1a", 0.2611, 0.8233, 0.8484], ["C", "1a", 0.3986, 0.183, 0.6773], ["C", "1a", 0.4515, 0.7963, 0.3253], ["C", "1a", 0.501, 0.6226, 0.3685], ["C", "1a", 0.6236, 0.5296, 0.2218], ["C", "1a", 0.6758, 0.3639, 0.2727], ["C", "1a", 0.8376, 0.6762, 0.8143], ["H", "1a", 0.0268, 0.8263, 0.5588], ["H", "1a", 0.0737, 0.3115, 0.8716], ["H", "1a", 0.1371, 0.421, 0.6931], ["H", "1a", 0.1438, 0.1302, 0.0323], ["H", "1a", 0.1709, 0.0099, 0.3777], ["H", "1a", 0.175, 0.2411, 0.413], ["H", "1a", 0.1665, 0.5345, 0.3752], ["H", "1a", 0.2594, 0.7456, 0.9509], ["H", "1a", 0.2914, 0.7363, 0.7261], ["H", "1a", 0.4059, 0.9522, 0.8825], ["H", "1a", 0.4411, 0.2144, 0.817], ["H", "1a", 0.4688, 0.0698, 0.6145], ["H", "1a", 0.483, 0.3105, 0.6301], ["H", "1a", 0.5149, 0.4841, 0.1006], ["H", "1a", 0.5728, 0.091, 0.2434], ["H", "1a", 0.617, 0.6711, 0.4865], ["H", "1a", 0.6684, 0.6999, 0.8205], ["H", "1a", 0.7857, 0.6335, 0.2079], ["H", "1a", 0.8184, 0.9289, 0.6524], ["H", "1a", 0.8413, 0.5796, 0.6904], ["H", "1a", 0.8586, 0.6065, 0.9187], ["H", "1a", 0.8398, 0.0365, 0.9901], ["H", "1a", 0.8644, 0.2572, 0.697], ["H", "1a", 0.9276, 0.0676, 0.4079], ["H", "1a", 0.991, 0.9293, 0.1081], ["O", "1a", 0.2456, 0.7907, 0.3068], ["O", "1a", 0.2967, 0.4906, 0.4], ["O", "1a", 0.5356, 0.1971, 0.1954], ["O", "1a", 0.6249, 0.9335, 0.3133], ["O", "1a", 0.8307, 0.3849, 0.3815], ["N", "1a", 0.1011, 0.1123, 0.4456]], "relaxed_in": "r²SCAN+rVV10", "before_relaxation": {"source": "a measured one from the Crystallography Open Database", "space_group": "P1", "cell": {"a": 6.178, "b": 7.579, "c": 8.097, "alpha": 100.53, "beta": 91.58, "gamma": 107.06}, "sites": [["C", "1a", 0, 0, 0], ["C", "1a", 0.002, 0.9297, 0.6763], ["C", "1a", 0.0296, 0.864, 0.8431], ["C", "1a", 0.0504, 0.283, 0.7278], ["C", "1a", 0.1396, 0.1241, 0.6451], ["C", "1a", 0.2561, 0.8225, 0.8663], ["C", "1a", 0.3963, 0.1777, 0.6826], ["C", "1a", 0.4519, 0.7957, 0.3358], ["C", "1a", 0.4975, 0.619, 0.3748], ["C", "1a", 0.6173, 0.5313, 0.2351], ["C", "1a", 0.6728, 0.365, 0.2855], ["C", "1a", 0.8378, 0.6774, 0.8279], ["H", "1a", 0.0313, 0.8349, 0.5855], ["H", "1a", 0.079, 0.3041, 0.8505], ["H", "1a", 0.1283, 0.3985, 0.6886], ["H", "1a", 0.1302, 0.1148, 0.0203], ["H", "1a", 0.1617, 0.0197, 0.4001], ["H", "1a", 0.1634, 0.2194, 0.4268], ["H", "1a", 0.1817, 0.5184, 0.3723], ["H", "1a", 0.252, 0.756, 0.9597], ["H", "1a", 0.2802, 0.7438, 0.7625], ["H", "1a", 0.3805, 0.9412, 0.8914], ["H", "1a", 0.4338, 0.2047, 0.8048], ["H", "1a", 0.4503, 0.0731, 0.6299], ["H", "1a", 0.4699, 0.2898, 0.6371], ["H", "1a", 0.5176, 0.4886, 0.1285], ["H", "1a", 0.5695, 0.115, 0.246], ["H", "1a", 0.5996, 0.6567, 0.4816], ["H", "1a", 0.6908, 0.7022, 0.8293], ["H", "1a", 0.7588, 0.626, 0.2167], ["H", "1a", 0.8396, 0.9204, 0.6581], ["H", "1a", 0.8426, 0.5929, 0.7218], ["H", "1a", 0.8578, 0.6182, 0.9228], ["H", "1a", 0.86, 0.0325, 0.9819], ["H", "1a", 0.8867, 0.2489, 0.6974], ["H", "1a", 0.9466, 0.0674, 0.4249], ["H", "1a", 0.9908, 0.9397, 0.0979], ["O", "1a", 0.2498, 0.7946, 0.3233], ["O", "1a", 0.2931, 0.4846, 0.4], ["O", "1a", 0.5375, 0.2009, 0.2076], ["O", "1a", 0.6245, 0.9303, 0.3221], ["O", "1a", 0.8241, 0.3849, 0.3918], ["N", "1a", 0.0987, 0.1058, 0.455]]}}, "notes_on_the_results": {"notes": ["DFT reaches this structure both by itself and after a learned potential has taken the relaxation's first steps. No distortion of lower symmetry was looked for, except any that an order of spins or orbitals brings, so the crystal may be unstable against one.", "The strongest bonds, judged by their lengths, form separate C₈H₂₀N and C₄H₅O₅ groups, and the shortest contact between those is H–O at 1.52 Å. That joins two of one kind of part, and not parts of different kinds. Between atoms other than H it is O–O at 2.55 Å.", "No moments survive from a start with parallel spins.", "The band gap is indirect, from the zone-boundary point k = (0.5, −0.5, 0.5) to the zone-boundary point k = (0, 0, 0.5). The least direct gap lies at a point near k = (0.38, −0.39, 0.33). Here k is in the reciprocal axes of the conventional cell."]}, "run_times": {"relaxation_and_ground_state": ["The learned potential PET-MAD, first guess at the structure, which DFT may not use (43 atoms): 32 s on 4 vCPUs (AMD EPYC).", "r²SCAN+rVV10 single point, 2 runs (43 atoms, 36 k-points, spin-polarised): 16 s each on 16 vCPUs (AMD EPYC).", "r²SCAN+rVV10 relaxation, 4 runs (43 atoms): from 16 s (24 k-points, 6 steps) to 25 s (112 k-points, 2 steps) on 16 vCPUs (AMD EPYC), summing to 82 s.", "r²SCAN+rVV10 single point with band energies, 3 runs (43 atoms, 36 k-points): from 10 s (bands at 15 k-points) to 20 s (bands at 117 k-points) on 16 vCPUs (AMD EPYC), summing to 45 s.", "Together these used 45 vCPU-minutes."]}}